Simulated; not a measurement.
{"formula": "Na6O(SeO4)2", "space_group": "Fm-3m", "property": "orbital make-up of the electronic states", "method": {"name": "r²SCAN, with Löwdin's projections of the states", "program": "our DFT code", "known_error": "In our tests on 61 crystals, our DFT code and VASP agreed within 0.05 eV on a centre and 1 point on a share nine times in ten, but another choice of orbitals often changes a share by 10 to 60% of itself, and typically moves a centre by 0.1 eV, or by 0.3 for an early metal's d and 0.7 for a metal's p."}, "notes": ["Our DFT code projects the states on free atoms' orbitals, made orthogonal by Löwdin's method, and our own script averages over energy, so counts and shares are approximate.", "A shell's centre is the mean energy of the middle 80% of its filled states, over all its element's atoms, and its marks are the means around their 10% and 90% points. Its count includes its share of the bonds, so a formally empty shell has one too.", "What a shell has below the lowest energy that is counted, as in the 2s bands of N, O and F, is left out, so its count can be short.", "Energies are from the valence-band top, and states are counted down to −12 eV. A shell may have gaps between its marks, so its centre is a mean and needn't be a level. Weight in a distant band can pull a mark far out, and the centre too.", "The shares of the highest filled and the lowest empty state are means over any states that are degenerate with them. Those within 0.3 eV can differ, since a flatter band nearby can outweigh that state.", "These states are calculated without spin–orbit coupling, which would split Se 4p.", "The remaining notes are on the crystal's structure and ground state.", "The gap in r²SCAN is typically 20 to 30% too narrow, by our tests."], "caution": "Some of these results are doubtful; see the notes after them.", "structure": {"cell": {"a": 9.894}, "sites": [["Na", "24e", 0.2369, 0, 0], ["Se", "8c", 0.25, 0.25, 0.25], ["O", "4a", 0, 0, 0], ["O", "32f", 0.346, 0.346, 0.346]], "relaxed_in": "r²SCAN", "starting_structure": "a calculated one from the Open Quantum Materials Database"}, "values": {"filled_shells": {"Se 4p": {"electrons_per_atom": 1.4, "centre_eV": -7.06, "lower_mark_eV": -7.4, "upper_mark_eV": -6.2}, "O 2p": {"electrons_per_atom": 5.0, "centre_eV": -3.64, "lower_mark_eV": -7.3, "upper_mark_eV": -0.8}}, "shares_within_0.3_eV_of_the_valence_band_top_percent": {"O 2p": 91, "the rest": 9}, "shares_within_0.3_eV_of_the_conduction_band_bottom_percent": {"O 2p": 26, "the rest": 74}, "shares_of_the_highest_filled_state_percent": {"O 2p": 92, "the rest": 8}, "shares_of_the_lowest_empty_state_percent": {"O 2p": 23, "the rest": 77}}, "ground_state": {"method": "r²SCAN", "program": "our DFT code", "energy_above_hull_meV_per_atom": 14, "magnetic_order": "none"}, "notes_on_the_results": {"notes": ["The rest of the states lies in shells that aren't named, such as most elements' outer s, or in no orbital, as between the atoms. At the conduction-band bottom it is so large that the named shells are a poor description. Most metals' empty p shells aren't projected on, so their neighbours' counts and shares take in part of that weight.", "The remaining notes are on the crystal's structure and ground state.", "Another structure of this formula, one from the Materials Project in space group Pnma, lies 11 meV per atom below the crystal."]}, "run_times": {"this_property": ["Our DFT code, r²SCAN single point with density of states (17 atoms, 5×5×5 k-mesh, 10×10×10 k-mesh for the density of states): 14 s on 16 vCPUs (Intel Xeon)."]}}